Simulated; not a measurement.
{"formula": "ZnAlAsS", "space_group": "R3m", "property": "self-trapping of a carrier as a small polaron", "of": {"carrier": "hole"}, "method": {"name": "r²SCAN supercell at one k-point, searched from several distortions in PBEsol, with the carrier's self-interaction avoided by taking its energy from an orbital of the distorted, neutral cell and its forces from a run with a twentieth of it", "program": "VASP 6.6.1, with our DFT code for the permittivities", "known_error": "In 34 cases in oxides and halides, of which only three were free holes, it agreed with measurement on whether a carrier traps itself."}, "notes": ["A starting distortion around a single atom was calculated for As and S, and for no other element.", "The remaining notes are on the crystal's structure and ground state.", "The gap in r²SCAN is typically 20 to 30% too narrow, by our tests."], "structure": {"cell": {"a": 3.932, "c": 19.068}, "sites": [["Zn", "3a", 0, 0, 0], ["Al", "3a", 0, 0, 0.4972], ["As", "3a", 0, 0, 0.8733], ["S", "3a", 0, 0, 0.3762]], "relaxed_in": "r²SCAN", "starting_structure": "a calculated one from the Alexandria database"}, "values": {"trapping_energy_eV": 0.0}, "ground_state": {"method": "r²SCAN", "program": "our DFT code", "energy_above_hull_meV_per_atom": 3, "magnetic_order": "none"}, "notes_on_the_results": {"notes": ["The supercell has 48 atoms, and its images lie 10.4 Å apart. In that cell, at one mean-value k-point, away from Γ, VASP relaxed three starting distortions with PBEsol, in which none bound the hole, and then the likeliest of them with r²SCAN. In r²SCAN, at that k-point, the undistorted cell's highest filled orbital is 71% on As, 13% on S and 11% on Al, counting only what lies within spheres about the atoms.", "No self-trapped hole was found. From the likeliest starting structure it spread too far to count as localised in both functionals, even when the forces that it exerts on the atoms were artificially increased. So the trapping energy is given as 0. A large polaron, wider than the cell, isn't ruled out."]}, "run_times": {"this_property": ["Our DFT code, r²SCAN single point (4 atoms, 108 k-points): 5 s on 4 vCPUs (AMD EPYC).", "Our DFT code, r²SCAN DFPT Γ-point phonons, permittivity and Born charges with their ground state (4 atoms, 196 k-points, further k-points of its own for the field's response): 27 s on 4 vCPUs (AMD EPYC)."]}}